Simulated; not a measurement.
{"formula": "GeTaS3", "space_group": "Pnma", "property": "plasma frequency and Fermi velocity", "method": {"name": "r²SCAN+rVV10", "program": "The DFT code and BoltzTraP2 26.3.1", "known_error": "In our tests on 28 metals, its plasma frequencies missed the measured ones by 13% in the median and were mostly too high, most of all in the magnets Fe and FeSn, at 1.7 and 2.6 times the measured."}, "notes": ["BoltzTraP2 interpolated the bands from 231 irreducible k-points. The sums over the Fermi surface are at 300 K, without spin–orbit coupling. The plasma frequency is Drude's, unscreened. All electrons are taken to have one mean free path λ, which isn't calculated. Correlations that make electrons heavier are left out."], "caution": "Some of these results are doubtful; see the notes after them.", "values": {"plasma_frequency_eV": 2.17, "rms_fermi_velocity_1e5_m_per_s": 3.69, "resistivity_times_mean_free_path_1e-16_ohm_m2": 41.9, "lowest_plasma_frequency_eV": 0.49, "highest_plasma_frequency_eV": 3.69, "resistivity_times_mean_free_path_along_best_axis_1e-16_ohm_m2": 15.0, "resistivity_times_mean_free_path_along_worst_axis_1e-16_ohm_m2": 456}, "structure": {"cell": {"a": 14.736, "b": 3.401, "c": 9.172}, "sites": [["Ge", "4c", 0.1926, 0.25, 0.133], ["Ta", "4c", 0.4419, 0.25, 0.8853], ["S", "4c", 0.1809, 0.25, 0.3958], ["S", "4c", 0.4184, 0.25, 0.6113], ["S", "4c", 0.4392, 0.25, 0.1524]], "relaxed_in": "r²SCAN+rVV10", "starting_structure": "a calculated one from the Alexandria database"}, "ground_state": {"method": "r²SCAN+rVV10", "program": "dft", "energy_above_hull_meV_per_atom": 96, "magnetic_order": "none"}, "notes_on_the_results": {"notes": ["The plasma frequency is 3.69 eV along b, 0.55 along a and 0.49 along c, with a root mean square of 2.17. On their own k-mesh, these sums have 0.30 states per eV and atom at the Fermi level.", "The resistivity times λ is 15.0 × 10⁻¹⁶ Ω m² along b, 373 along a and 456 along c, with a harmonic mean of 41.9.", "Its free electrons move almost only along one direction. Such a metal often opens a gap by a Peierls distortion, which needs a larger cell or less symmetry than the relaxation allows."]}, "run_times": {"this_property": ["r²SCAN+rVV10 single point with band energies, 5 runs (20 atoms, 96 k-points): from 15 s (bands at 46 k-points) to 38 s (bands at 320 k-points) on 16 vCPUs (AMD EPYC), summing to 2.3 min.", "BoltzTraP2, band interpolation and Boltzmann transport, 3 runs (20 atoms, 4 bands): from 3 s (46 irreducible k-points) to 3 s (231 irreducible k-points) on 4 vCPUs (AMD EPYC), summing to 9 s.", "Together these used 37 vCPU-minutes."]}}